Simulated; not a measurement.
{"formula": "Ta2NiGe", "space_group": "P2_1/m", "property": "orbital make-up of the electronic states", "method": {"name": "r²SCAN, with Löwdin's projections of the states", "program": "our DFT code", "known_error": "In our tests on 61 crystals, our DFT code and VASP agreed within 0.05 eV on a centre and 1 point on a share nine times in ten, but another choice of orbitals often changes a share by 10 to 60% of itself, and typically moves a centre by 0.1 eV, or by 0.3 for an early metal's d and 0.7 for a metal's p."}, "notes": ["Our DFT code projects the states on free atoms' orbitals, made orthogonal by Löwdin's method, and our own script averages over energy, so counts and shares are approximate.", "A shell's centre is the mean energy of the middle 80% of its filled states, over all its element's atoms, and its marks are the means around their 10% and 90% points. Its count includes its share of the bonds, so a formally empty shell has one too.", "Energies are from the Fermi level, and states are counted down to −12 eV, or −17 for Ta 5d, Ge 4s and Ge 4p. A shell may have gaps between its marks, so its centre is a mean and needn't be a level. Weight in a distant band can pull a mark far out, and the centre too.", "Densities of states are of both spins, and are converged to about 5%, except beside narrow peaks and in dips. Those at the Fermi level are averaged over about 0.1 eV, so beside a steep edge they take in its tail.", "The rest of the states lies in shells that aren't named, such as most elements' outer s, or in no orbital, as between the atoms. Most metals' empty p shells aren't projected on, so their neighbours' counts and shares take in part of that weight.", "These states are calculated without spin–orbit coupling, which would split Ta 5d."], "structure": {"cell": {"a": 5.118, "b": 3.608, "c": 7.044, "beta": 110.03}, "sites": [["Ta", "2e", 0.1886, 0.25, 0.4281], ["Ta", "2e", 0.1971, 0.25, 0.9185], ["Ni", "2e", 0.6548, 0.25, 0.2913], ["Ge", "2e", 0.6474, 0.25, 0.7861]], "relaxed_in": "r²SCAN", "starting_structure": "a calculated one from the Alexandria database"}, "values": {"filled_shells": {"Ta 5d": {"electrons_per_atom": 4.1, "centre_eV": -2.45, "lower_mark_eV": -5.7, "upper_mark_eV": -0.5}, "Ni 3d": {"electrons_per_atom": 8.7, "centre_eV": -2.55, "lower_mark_eV": -4.0, "upper_mark_eV": -0.9}, "Ge 4s": {"electrons_per_atom": 1.3, "centre_eV": -9.87, "lower_mark_eV": -11.1, "upper_mark_eV": -4.8}, "Ge 4p": {"electrons_per_atom": 3.2, "centre_eV": -3.99, "lower_mark_eV": -6.3, "upper_mark_eV": -1.2}}, "states_at_the_fermi_level_per_eV_per_atom": 0.69, "mean_states_per_eV_per_atom_in_ranges_from_the_fermi_level": {"−1.5 to 0 eV": 0.84, "−0.3 to 0 eV": 0.84, "0 to 0.3 eV": 0.57, "0 to 1.5 eV": 0.43}, "shares_at_the_fermi_level_percent": {"Ta 5d": 60, "Ni 3d": 30, "Ge 4p": 5, "the rest": 5}, "states_at_the_fermi_level_per_eV_per_atom_of_its_element": {"Ta 5d": 0.83, "Ni 3d": 0.84, "Ge 4s": 0.008, "Ge 4p": 0.15}}, "ground_state": {"method": "r²SCAN", "program": "our DFT code", "energy_above_hull_meV_per_atom": 64, "magnetic_order": "none"}, "notes_on_the_results": {"notes": ["Within 1.5 eV of the Fermi level the density of states, per eV and atom and averaged over about 0.1 eV, is highest (0.98) at −0.85 eV. Within 1.5 eV of the Fermi level it is lowest (0.19) at +1.10 eV."]}, "run_times": {"this_property": ["Our DFT code, r²SCAN single point with density of states (8 atoms, 480 k-points, 2,520-point k-mesh for the density of states): 49 s on 16 vCPUs (Intel Xeon)."]}}